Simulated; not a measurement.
{"series": "A radical breaks one of a surface atom's bonds (the etchant: H; the surface: Ge(100)-(2×1), with one I on each dimer atom; the site: 1; the atom's end groups: I; the atom's bonds to the solid: 3; the atom that the radical attacks: the reacting one; the kind of bond: one to the solid)", "what_changes": "the bond", "about": "These values are gathered from the members' own records, and the series may have further members that aren't given here. A pair of members is compared in the methods that have both. The methods disagree on it if two put it in opposite orders, each by more than any stated margin, and it's otherwise too close to tell if one is within that margin. Signs are counted likewise. A percentage is null where the mean size is within the margin. Agreement between methods doesn't show that they're right.", "quantities": [{"quantity": "the reaction energy, in eV", "methods_and_checks": ["Plane-wave PAW DFT on slabs in the DFT code, with no zero-point terms. A learned potential proposed the structures, r²SCAN+rVV10 converged them, and any other method is a single point on those. For five abstractions of H from silanes and germane by H or Br atoms in the gas, whose measured activation energies are 0.03 to 0.22 eV, r²SCAN+rVV10 and HSE06-D3(BJ) gave no barrier, and CCSD(T) on r²SCAN+rVV10's paths was 67% too low, so all missed our mark. The highest step of one atom's removal didn't predict the measured activation energies of eight whole etches of Si and SiO₂, and missed our mark. Three of those, all by halogens or their atoms, had a stage for which no path to a stable product was found, and the other five were off by 0.8 eV on average (about 80%). RPBE has no dispersion term, so can put a state that dispersion binds, as it does a large adsorbed molecule, far too high. The methods' agreement is therefore also counted without it."], "members": [{"member": "to *Ge (a back bond)", "note": "Its own record lists a doubt. It ends as Ge49–H81–Ge41, with the radical bridging the two atoms whose bond has parted.", "r²SCAN+rVV10": -1.12, "HSE06-D3(BJ)": -0.91, "rev-vdW-DF2": -1.39, "RPBE": -1.11}, {"member": "to *GeI (a dimer bond)", "note": "Its own record lists a doubt. One of its states has partly filled levels, and so no true spin state. It's to the lowest product found. The first search's product gives -1.09 eV in r²SCAN+rVV10. The lowest product also has Ge52–I73 formed, which its energy includes. In the lowest product I73 bridges Ge49 and Ge52, which the equation doesn't show.", "r²SCAN+rVV10": -1.28, "HSE06-D3(BJ)": -1.08, "rev-vdW-DF2": -1.67, "RPBE": -1.21}], "agreement": {"margin": 0.03, "all methods but RPBE": {"on_each_member's_sign": {"agree": 2, "disagree": 0}, "on_each_pair's_order": {"agree": 1, "disagree": 0}}, "all methods": {"on_each_member's_sign": {"agree": 2, "disagree": 0}, "on_each_pair's_order": {"agree": 1, "disagree": 0}}, "HSE06-D3(BJ) against r²SCAN+rVV10": {"on_each_member's_sign": {"agree": 2, "disagree": 0}, "on_each_pair's_order": {"agree": 1, "disagree": 0}, "mean_difference": 0.205, "mean_absolute_difference_as_percent_of_the_mean_size": 17.1, "mean_absolute_difference_in_changes_between_members_as_percent_of_their_mean_size": 6.3}, "rev-vdW-DF2 against r²SCAN+rVV10": {"on_each_member's_sign": {"agree": 2, "disagree": 0}, "on_each_pair's_order": {"agree": 1, "disagree": 0}, "mean_difference": -0.33, "mean_absolute_difference_as_percent_of_the_mean_size": 27.5, "mean_absolute_difference_in_changes_between_members_as_percent_of_their_mean_size": 75.0}, "RPBE against r²SCAN+rVV10": {"on_each_member's_sign": {"agree": 2, "disagree": 0}, "on_each_pair's_order": {"agree": 1, "disagree": 0}, "mean_difference": 0.04, "mean_absolute_difference_as_percent_of_the_mean_size": 3.3, "mean_absolute_difference_in_changes_between_members_as_percent_of_their_mean_size": 37.5}}}]}